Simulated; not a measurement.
{"formula": "Fe2Sc2O7", "space_group": "Fd-3m", "property": "lattice thermal conductivity", "of": {"temperature_K": 600}, "method": {"name": "the phonons' Boltzmann equation with three-phonon, four-phonon and isotope scattering but none by electrons or spins, and wave-like tunnelling between branches, on forces from r²SCAN+U", "program": "The DFT code, phono3py 4.13 and FourPhonon 1.3, with our own scripts for the force constants", "known_error": "In our tests near 300 K, some in PBEsol, crystals that were too anharmonic for this method or had imaginary modes came out at 0.3 to 4 times the measured value."}, "notes": ["The crystal is taken as perfectly ordered, and any mixing of its elements on one kind of site, as in a solid solution, would usually lower the conductivity, and greatly if their masses differ widely.", "The forces are those of the ferromagnetic state that was calculated, at 0 K. Heat that the spins carry is left out, and so is their scattering of phonons. That scattering would lower the lattice's part, above all where the spins are disordered. In r²SCAN+U the crystal has no gap, or one of under 0.1 eV. Heat that electrons carry, which is most of a good metal's, is left out, and so is their scattering of phonons. In our test, InAs, InSb and black phosphorus, whose calculated gaps are under 0.1 eV, came within 13% of their measured conductivities. Cu, TiC and θ-TaN came within 15% of the lattice's part in published calculations that have that scattering, but W was 4 times as high. Al was about 2 to 3.5 times as high as published even without it. TiN, HfN, TaC and NbC, which were checked for their high values, were 4 to 9 times as high as published lattice parts.", "The supercells' electrons are smeared by 0.2 eV, which weakens any anomaly that comes from the Fermi surface.", "Wavevectors q are in the reciprocal axes of the conventional cell.", "The remaining notes are on the crystal's structure and ground state.", "r²SCAN+U can choose the wrong magnetic order, or give one to a crystal that really has none."], "caution": "Some of these results are doubtful; see the notes after them.", "structure": {"origin_choice": 2, "cell": {"a": 9.692}, "sites": [["Fe", "16c", 0, 0, 0], ["Sc", "16d", 0.5, 0.5, 0.5], ["O", "8b", 0.375, 0.375, 0.375], ["O", "48f", 0.3383, 0.125, 0.125]], "relaxed_in": "r²SCAN+U (U = 2.5 eV on Fe)", "starting_structure": "a guess, made by putting other elements into another crystal's structure, and relaxing or resizing it with learned potentials"}, "values": {"conductivity_W_per_m_K": null}, "ground_state": {"method": "r²SCAN+U", "program": "dft", "energy_above_hull_meV_per_atom": 96, "magnetic_order": "ferromagnetic"}, "notes_on_the_results": {"notes": ["The conductivity isn't settled, since at 600 K the calculated widths of its phonons are on average 38.4% of their frequencies, counting none as over 100%, and we trust this perturbation theory only up to 8%. Without four-phonon scattering, whose calculated rates are unsure once they are so high, the mean width would be 24.4%. The fitted force constants give no imaginary phonon.", "The solution itself came to 1.60 W/(m K), as a mean over directions. That and the figures below may be far off, and count as no values. In our tests, crystals that were too anharmonic mostly came out at 0.4 to 0.9 times their measured conductivities, but CuI at 4 times. The force constants were fitted to the forces in 32 randomly displaced supercells, without the long-range forces of Born charges, which need a gap.", "The heat capacity is 3.75 MJ/(m³ K). In displacements as large as classical thermal motion's, the cubic forces are 21% of the harmonic ones. The strongest bonds set that figure, which says little of a loosely held atom. Over all the modes, most of which carry little heat, the phonons' widths are on average 38.4% of their frequencies, and would be 24.4% without four-phonon scattering. Four-phonon collisions make 31% of the scattering of those that carry the heat.", "Half of the heat is carried by phonons below 231 cm⁻¹, and nine tenths below 609, in a spectrum that reaches 681. Half is carried by free paths of over 0.55 nm, in modes that hold 2.2% of the heat capacity. Half is carried by phonons that are faster than 3.6 km/s, and half by those that live longer than 0.18 ps. These medians follow whichever modes still carry the heat, so more scattering can raise them.", "By frequency, in steps of 100 cm⁻¹ from zero, the shares of the heat are 37, 10, 8, 8, 10, 15 and 12%. By branch, counted from the lowest at each wavevector, the first 6 carry 16, 14, 1, 1, 0 and 11%, and the other 60 together 57%.", "These are the 8 modes with the largest shares of the heat on this mesh of 343 wavevectors, each with its number of equivalent wavevectors, its frequency, speed and lifetime, and their joint share: branch 2 at q = (1/7, 1/7, 1/7), ×8, 39 cm⁻¹, 4.4 km/s, 3.6 ps, 10.2%; branch 1 at q = (1/7, 1/7, 1/7), ×8, 39 cm⁻¹, 4.4 km/s, 3.6 ps, 10.2%; branch 6 at q = (2/7, 0, 0), ×6, 86 cm⁻¹, 8.4 km/s, 0.92 ps, 6.6%; branch 6 at q = (2/7, 2/7, 0), ×12, 111 cm⁻¹, 7.6 km/s, 0.39 ps, 3.8%; branch 2 at q = (2/7, 0, 0), ×6, 35 cm⁻¹, 3.6 km/s, 1.8 ps, 2.4%; branch 1 at q = (2/7, 0, 0), ×6, 35 cm⁻¹, 3.6 km/s, 1.8 ps, 2.4%; branch 1 at q = (2/7, 2/7, 0), ×12, 52 cm⁻¹, 4.0 km/s, 0.83 ps, 2.2%; branch 62 at q = (5/7, 3/7, 1/7), ×48, 610 cm⁻¹, 4.3 km/s, 0.19 ps, 1.5%. The modes nearest Γ also stand for the longer waves that the mesh misses, so their shares, and those of the lowest frequencies, depend on the mesh. The four-phonon rates are sampled at random, so the lifetime and share of a mode that is scattered mostly that way can be far off.", "It would be 25% higher without four-phonon scattering, the same with one isotope of each element, and the same by relaxation times. Tunnelling between modes gives 67% of it, or 1.1 W/(m K), which is left out of the shares of the heat above. Our own correction for the longest sound waves, which phono3py's mesh samples poorly, gives 4% of the conductivity. In grains of 100 nm, whose walls scatter every phonon, it is 1.57 W/(m K), or 98% as much. That includes 1.1 W/(m K) of tunnelling, which was calculated again with the walls' scattering added to the modes' widths. Of the heat in those grains, tunnelling aside, half is carried below 268 cm⁻¹ and nine tenths below 609, and the lowest three branches carry 28%. Tunnelling isn't calculated again for the mean values without four-phonon scattering and with one isotope of each element, but is held at 1.1 W/(m K).", "By the fitted force constants, the lowest optical mode at Γ is 62 cm⁻¹, with 98% of its kinetic energy on Sc; and the lowest mode of the waves that double the cell, at L, is 60 cm⁻¹, moving the atoms mostly across the wavevector, with 98% of its kinetic energy on Sc. A mode can be low because its atoms are heavy, so these shares needn't show which atom is held most loosely.", "At 600 K its phonons are strongly damped. Heat then also shifts their frequencies, which is left out, and can change the value by a third or more.", "A separate calculation of its harmonic spectrum, by frozen waves, found no imaginary mode at its own wavevectors.", "The remaining notes are on the crystal's structure and ground state.", "The Fe ions lie on a symmetry axis and, by a rough count from the net moment, may have their d level partly filled, and no run started from a Jahn–Teller distortion that alternates from ion to ion. So r²SCAN+U could have missed a gap that needs such a distortion, or an order of the orbitals or charges.", "The crystal comes out as a metal with its U, which suits insulators: a U favours moments, and an order of charges or orbitals that would open a gap can be missed."]}, "run_times": {"this_property": ["Drawing of randomly displaced supercells: 2 s on 4 vCPUs (AMD EPYC).", "r²SCAN+U single point, 36 runs (spin-polarised): from 52 s (66 atoms, 24 k-points) to 6.6 min (110 atoms, 50 k-points) on 16 vCPUs, summing to 77 min.", "phono3py and FourPhonon, phonon Boltzmann transport with three-phonon scattering and randomly sampled four-phonon processes, after a fit of force constants to given forces (22 atoms, 343 three-phonon q-points): 97 s on 16 vCPUs (AMD EPYC).", "Together these used 21 vCPU-hours."]}}